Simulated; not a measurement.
{"formula": "Cs2Rb2OI2", "space_group": "I4/mmm", "property": "spin–orbit splittings at the band edges", "method": {"name": "r²SCAN with spin–orbit coupling", "program": "dft", "known_error": "In our tests on 11 semiconductors with no atom heavier than tellurium, r²SCAN's split-off energies were typically 5% under the measured ones (in Carrier and Wei, arXiv:cond-mat/0403409), while its gaps are usually too narrow, and its spin splittings have had only one test against measurement (Sakano et al., arXiv:1205.3005)."}, "notes": ["The bands, and so the gap, were made self-consistent with spin–orbit coupling, with no atom moved.", "The crystal has an inversion, which with time reversal keeps every level twofold, so no band's spins are split.", "The remaining notes are on the crystal's structure and ground state.", "The gap in r²SCAN+rVV10 is typically 20 to 30% too narrow, by our tests."], "structure": {"cell": {"a": 5.605, "c": 18.607}, "sites": [["Cs", "4e", 0, 0, 0.1482], ["Rb", "4c", 0, 0.5, 0], ["O", "2a", 0, 0, 0], ["I", "4e", 0, 0, 0.3633]], "relaxed_in": "r²SCAN+rVV10", "starting_structure": "a calculated one from the Open Quantum Materials Database"}, "values": {"r²SCAN_gap_without_the_coupling_eV": 1.67, "r²SCAN_gap_with_the_coupling_eV": 1.67, "valence_top_at": "Γ", "conduction_bottom_at": "Γ", "valence_spin_splitting_meV": 0, "valence_spin_splitting_coefficient_α_eV_Å": 0, "conduction_spin_splitting_meV": 0, "conduction_spin_splitting_coefficient_α_eV_Å": 0}, "ground_state": {"method": "r²SCAN+rVV10", "program": "dft", "energy_above_hull_meV_per_atom": 0, "magnetic_order": "none"}, "notes_on_the_results": {"notes": ["Without the coupling, the valence edge at Γ has three levels within 192 meV. With it, the second pair of levels there lies 2.4 meV lower than the first, and the third 191 meV lower. The closest fit to one threefold level has a split-off energy of 3.5 meV. That doesn't count as a value, since unrelated levels can fit so small an energy by chance.", "Without the coupling, the conduction edge isn't a threefold level that lies clear of the other bands, so it gets no split-off energy."]}, "run_times": {"this_property": ["r²SCAN single point, 2 runs (7 atoms): 8 s (32 k-points) and 16 s (147 k-points) on 4 vCPUs (Intel Xeon).", "r²SCAN single point with band energies, 2 runs (7 atoms, 32 k-points): 8 s (bands at 4 k-points) and 23 s (bands at 49 k-points) on 4 vCPUs (Intel Xeon).", "r²SCAN+SOC single point with band energies (7 atoms, 32 k-points, with a search for the band edges over many further k-points): 10 s on 16 vCPUs (Intel Xeon).", "Together these used 6.3 vCPU-minutes."]}}